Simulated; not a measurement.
{"formula": "MgZnW2N4", "space_group": "P-3m1", "property": "Bader charges", "method": {"name": "r²SCAN, with Bader's analysis of the density", "program": "our DFT code", "known_error": "In our tests on over 100 crystals, our DFT code's and VASP's mean charges of an element differed by 0.01 e in the median, and by about 0.3 e at most, in perchlorates, where our DFT code's match a calculation with all the electrons."}, "notes": ["Sites are numbered by element in the order of the structure's list, and are given only where an element's atoms differ by 0.05 e or more.", "A Bader charge is not an oxidation state: in a salt it's usually smaller, and in an alloy it also counts how the atoms share the space.", "Our own script averages the atoms' charges, and gives any maximum of the density on a bond between two like atoms of a non-metal or metalloid to those atoms.", "The values leave out spin–orbit coupling."], "values": {"mean_charges_e": {"Mg": 1.71, "Zn": 1.2, "W": 1.82, "N": -1.64}, "charges_of_unlike_sites_e": {"N1": -1.76, "N2": -1.52}, "mean_basin_volumes_Å3": {"Mg": 4.5, "Zn": 8.6, "W": 10.8, "N": 11.2}}, "structure": {"cell": {"a": 2.901, "c": 10.878}, "sites": [["Mg", "1a", 0, 0, 0], ["Zn", "1b", 0, 0, 0.5], ["W", "2c", 0, 0, 0.2502], ["N", "2d", "1/3", "2/3", 0.1293], ["N", "2d", "1/3", "2/3", 0.3696]], "relaxed_in": "r²SCAN", "starting_structure": "a calculated one from the Open Quantum Materials Database"}, "ground_state": {"method": "r²SCAN", "program": "our DFT code", "energy_above_hull_meV_per_atom": 66, "magnetic_order": "none"}, "notes_on_the_results": {"notes": ["The remaining notes are on the crystal's structure and ground state.", "At its size, the gap in r²SCAN is typically 20 to 40% too narrow, by our tests, and can be under half the real one."]}, "run_times": {"this_property": ["Our DFT code, r²SCAN single point with Bader charges (8 atoms, 676 k-points): 34 s on 4 vCPUs (Intel Xeon)."]}}